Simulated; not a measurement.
{"formula": "Hf6NbIn5", "space_group": "Cmmm", "property": "optical response and colour of a metal", "method": {"name": "r²SCAN", "program": "dft", "known_error": "In our tests on 21 metals, its reflectance near 633 nm missed the measured one by 4 percentage points in the median, but by 19 to 28 in copper, TiN and AuAl₂, and in an earlier test by 38 in VN."}, "notes": ["The spectrum is that of independent particles, without local fields or spin–orbit coupling. The free electrons' damping isn't calculated, but taken as 0.1 eV. The transitions between bands are smeared by 0.1 eV, and their lifetimes, which would smooth peaks and dips, are left out.", "A reflectance is a flat surface's at normal incidence, and the colour is that of its mirror reflection in daylight. They and ε are means over polarisations. The film is free-standing and has that mean ε, and the sunlight is AM1.5G. The sphere is far smaller than the wavelength, and a value for a range is a mean over photon energy.", "The lowest plasmon is taken as the first energy at which ε₁ rises through zero with an ε₂ under 2, or under 5 if that zero is sharp. The strongest peak of energy loss can lie far higher. Over 8 eV ε₁ often grazes zero, so the plasmon can be many eV wide, and another zero could have counted. Its energy hasn't been tested against measurement."], "values": {"unscreened_plasma_energy_of_free_electrons_eV": 2.65, "polarisation_of_plasmon_and_onset": "none, as they are those of the mean ε", "lowest_plasmon_eV": 14.26, "interband_onset_eV": null, "reflectance_percent": {"450 nm": 51, "550 nm": 52, "633 nm": 52, "650 nm": 52}, "permittivity_at_633_nm": {"ε1": 3.4, "ε2": 21}, "interband_ε2": {"0.5 eV": 82, "0.75 eV": 48, "1 eV": 37, "1.25 eV": 29, "1.5 eV": 24, "2 eV": 21, "3 eV": 16, "5 eV": 9.6}, "colour_CIELAB": {"L*": 77, "a*": 0, "b*": 0, "C*": 1}, "sunlight_absorbed_by_an_opaque_piece_percent": 44, "daylight_through_a_10_nm_film_percent": 22, "width_of_hyperbolic_range_eV": 0.0, "absorption_of_a_small_sphere_in_water_um2_per_um3": {"400 to 700 nm": 13, "700 to 1350 nm": 5.2}, "mean_interband_ε2_from_800_to_2500_nm": 41}, "structure": {"cell": {"a": 4.403, "b": 13.614, "c": 8.478}, "sites": [["Hf", "4k", 0, 0, 0.2393], ["Hf", "8n", 0, 0.3349, 0.242], ["Nb", "2b", 0.5, 0, 0], ["In", "2c", 0.5, 0, 0.5], ["In", "4i", 0, 0.1621, 0], ["In", "4j", 0, 0.1678, 0.5]], "relaxed_in": "r²SCAN", "starting_structure": "a calculated one from the Alexandria database"}, "ground_state": {"method": "r²SCAN", "program": "dft", "energy_above_hull_meV_per_atom": 23, "magnetic_order": "none"}, "notes_on_the_results": {"notes": ["The free electrons' plasma energy is 2.65 eV (2.7 along a, 2.7 along b and 2.6 along c). The mean ε₁ first rises through zero at 1.35 eV, but with an ε₂ of 28 that is too damped to count as a plasmon. The lowest zero that is sharp, or has little loss, is the plasmon at 14.26 eV.", "The mean ε₂ of the transitions between bands is already over 1 at 0.3 eV, the lowest energy that is looked at, so no onset is given. A clear window, in which it stays under 1 just above the plasmon, is looked for only where the plasmon lies under 5 eV.", "At 633 nm, depending on the polarisation, it reflects 50% along a, 54% along b and 52% along c, a contrast of 4 points.", "The absorption of a small sphere of it in water has no strong, clear peak between 0.5 and 5 eV, but rises to 54 μm² per μm³ by 5 eV. The sphere's plasmon needs ε₁ near −3.5 and a small ε₂.", "From 1.13 eV to 1.56 eV, ε₁ is negative for one polarisation and positive for another, and that is the widest of several such stretches. But to count as hyperbolic it has to be larger in size than ε₂ in both, and no such range is 0.05 eV wide. Within that stretch it comes nearest at 1.40 eV, where ε is −2.3 + 26i along a, 0.32 + 28i along b and 2.6 + 25i along c."]}, "run_times": {"this_property": ["r²SCAN single point with independent-particle optics (12 atoms, 240 k-points, 60-point k-mesh for the optics, 226 bands, k·p interpolation between the k-points): 5.0 min on 4 vCPUs (Intel Xeon)."]}}